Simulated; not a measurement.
{"formula": "ScHfAu4", "space_group": "P4/mmm", "property": "orbital make-up of the electronic states", "method": {"name": "r²SCAN, with Löwdin's projections of the states", "program": "our DFT code", "known_error": "In our tests on 61 crystals, our DFT code and VASP agreed within 0.05 eV on a centre and 1 point on a share nine times in ten, but another choice of orbitals often changes a share by 10 to 60% of itself, and typically moves a centre by 0.1 eV, or by 0.3 for an early metal's d and 0.7 for a metal's p."}, "notes": ["Our DFT code projects the states on free atoms' orbitals, made orthogonal by Löwdin's method, and our own script averages over energy, so counts and shares are approximate.", "A shell's centre is the mean energy of the middle 80% of its filled states, over all its element's atoms, and its marks are the means around their 10% and 90% points. Its count includes its share of the bonds, so a formally empty shell has one too.", "Energies are from the Fermi level, and states are counted down to −12 eV, or −17 for Sc 3d and Hf 5d. A shell may have gaps between its marks, so its centre is a mean and needn't be a level. Weight in a distant band can pull a mark far out, and the centre too.", "Densities of states are of both spins, and are converged to about 5%, except beside narrow peaks and in dips. Those at the Fermi level are averaged over about 0.1 eV, so beside a steep edge they take in its tail.", "The rest of the states lies in shells that aren't named, such as most elements' outer s, or in no orbital, as between the atoms. Most metals' empty p shells aren't projected on, so their neighbours' counts and shares take in part of that weight.", "The d shell of Sc is wide enough to take in part of the neighbours' states, so its weight in the filled states and at the Fermi level can be too high.", "These states are calculated without spin–orbit coupling, which would split Au 5d and Hf 5d."], "structure": {"cell": {"a": 3.551, "c": 8.709}, "sites": [["Sc", "1a", 0, 0, 0], ["Hf", "1d", 0.5, 0.5, 0.5], ["Au", "2g", 0, 0, 0.3348], ["Au", "2h", 0.5, 0.5, 0.165]], "relaxed_in": "r²SCAN", "starting_structure": "a calculated one from the Open Quantum Materials Database"}, "values": {"filled_shells": {"Sc 3d": {"electrons_per_atom": 1.9, "centre_eV": -2.78, "lower_mark_eV": -6.4, "upper_mark_eV": -0.5}, "Hf 5d": {"electrons_per_atom": 3.1, "centre_eV": -3.39, "lower_mark_eV": -7.0, "upper_mark_eV": -0.5}, "Au 5d": {"electrons_per_atom": 9.6, "centre_eV": -5.3, "lower_mark_eV": -6.8, "upper_mark_eV": -3.7}}, "states_at_the_fermi_level_per_eV_per_atom": 0.22, "mean_states_per_eV_per_atom_in_ranges_from_the_fermi_level": {"−1.5 to 0 eV": 0.36, "−0.3 to 0 eV": 0.29, "0 to 0.3 eV": 0.23, "0 to 1.5 eV": 0.56}, "shares_at_the_fermi_level_percent": {"Hf 5d": 42, "Sc 3d": 21, "Au 5d": 9, "the rest": 28}, "states_at_the_fermi_level_per_eV_per_atom_of_its_element": {"Sc 3d": 0.27, "Hf 5d": 0.56, "Au 5d": 0.029}}, "ground_state": {"method": "r²SCAN", "program": "our DFT code", "energy_above_hull_meV_per_atom": 8, "magnetic_order": "none"}, "notes_on_the_results": {"notes": ["Within 1.5 eV of the Fermi level the density of states, per eV and atom and averaged over about 0.1 eV, is highest (1.07) at +1.45 eV. Within 1.5 eV of the Fermi level it is lowest (0.22) at +0.05 eV.", "The remaining notes are on the crystal's structure and ground state.", "The crystal lies 8 meV per atom above another structure of this formula, one built by analogy with a form of MgHfAu₄, in space group C2/m."]}, "run_times": {"this_property": ["Our DFT code, r²SCAN single point with density of states (6 atoms, 400 k-points, 2,888-point k-mesh for the density of states): 65 s on 4 vCPUs (Intel Xeon)."]}}